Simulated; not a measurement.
{"formula": "Sm(SeO3)Cl", "space_group": "Pnma", "property": "point defect", "of": {"defect": "N on O's site", "site": ["O", "8d", 0.143, 0.5754, 0.0688]}, "method": {"name": "HSE06 supercell at one k-point, with the atoms held where r²SCAN left them after a search in PBEsol, and corrected for its size", "program": "VASP 6.6.1, with our DFT code for the band gap and the permittivities, and pydefect 0.10.1 for the correction"}, "notes": ["Only the nearest neighbours are listed, so longer bonds may be left out.", "The remaining notes are on the crystal's structure and ground state.", "Sm is calculated as trivalent, with its 4f electrons held in the core, so their moment and levels are left out. Its PAW file is pslibrary's, regenerated with an added f projector that was set by agreement with VASP.", "Sm's empty 4f level may really lie below the conduction band, and narrow the gap.", "The gap in r²SCAN is usually too narrow, unless a real 4f level lies inside it."], "caution": "Some of these results are doubtful; see the notes after them.", "values": {"host_band_gap_eV": 6.04, "stable_charges": null, "transition_levels": [{"charges": "+3/+2", "above_valence_band_eV": 0.99, "below_conduction_band_eV": 5.06}, {"charges": "+2/0", "above_valence_band_eV": null, "below_conduction_band_eV": null}, {"charges": "0/-1", "above_valence_band_eV": 2.3, "below_conduction_band_eV": 3.74}]}, "structure": {"cell": {"a": 7.38, "b": 7.104, "c": 8.974}, "sites": [["Sm", "4c", 0.1087, 0.25, 0.0382], ["Se", "4c", 0.213, 0.25, 0.6308], ["Cl", "4c", 0.4438, 0.25, 0.1823], ["O", "4c", 0.2519, 0.25, 0.8145], ["O", "8d", 0.143, 0.5754, 0.0688]], "relaxed_in": "r²SCAN", "starting_structure": "a calculated one from the Materials Project"}, "ground_state": {"method": "r²SCAN", "program": "our DFT code", "energy_above_hull_meV_per_atom": 0, "magnetic_order_without_4f_moments": "none"}, "notes_on_the_results": {"notes": ["Charges from +3 to −1 were calculated, in a supercell of 48 atoms whose images lie 10.2 Å apart. There, at one mean-value k-point, away from Γ, VASP relaxed 17 defect structures with PBEsol, and then, with r²SCAN, the best at each charge that the defect held. A relaxation stops, often at its first step in the second functional, once it is predicted to gain under 4 meV more in the first or 8 meV in the second, and that gain is counted. One that runs out of steps may have up to 50 meV left. The size correction (after Kumagai and Oba) uses a static permittivity of 7.7 to 9.0 by axis. Of two sites it is on the one that is lowest at a charge of −1, by 0.05 eV in PBEsol. Its other charges were started only there, and on another site its levels may differ.", "VASP then ran HSE06 on five of the defect's structures and on the perfect cell, with the atoms held. Those are the states that were stable in r²SCAN or might become so, and the hybrid hasn't tested any other charge. The valence-band top is the perfect cell's highest level, moved by r²SCAN's step from its k-point to the true top, and the gap of 6.0 eV is HSE06's by our DFT code. The 4f electrons of Sm are held in the core, so any band edge, level or trapping that they would bring is left out.", "The study in r²SCAN has these doubts. The closed shell at a charge of +1 came out unstable beside a stable open one, from whose structure it wasn't started. So a lower form or spin of it may have been missed, and its energy and levels aren't settled. The hybrid ran only on its structures, so a level beside a charge of +1 isn't settled here either.", "As the Fermi level rises through the gap, the defect's charge seems to go from +3 to +2, then 0, then −1. (+3/+2) lies 0.99 eV above the valence-band top and 5.06 eV below the conduction-band bottom. (+2/0) isn't settled, and came out 1.34 eV above the valence-band top and 4.70 eV below the conduction-band bottom. It takes more than one electron at once (negative U), and there the charge +1 lies 0.63 eV higher. (0/−1) lies 2.30 eV above the valence-band top and 3.74 eV below the conduction-band bottom.", "Counting from the valence-band top, the study from r²SCAN's energies, in the same gap, has (+3/+2) at 1.03 eV; (+2/0) at 1.30 eV; (0/−1) at 2.30 eV. Not all of that study's levels are settled.", "At a charge of −1, it has 1 Se at 1.70 Å and 2 Sm at 2.26 to 2.37 Å, where O had 1 Se at 1.73 Å and 2 Sm at 2.34 to 2.43 Å. At a charge of 0, with one unpaired electron and 84% of the atoms' spin on one N, it has 1 Se at 1.77 Å and 2 Sm at 2.42 to 2.57 Å, where O had 1 Se at 1.73 Å and 2 Sm at 2.34 to 2.43 Å. At a charge of +2, with one unpaired electron and 91% of the atoms' spin on one N and one O, it has 1 O at 1.31 Å, where O had 1 Se at 1.73 Å and 2 Sm at 2.34 to 2.43 Å (of which 2 Sm are now 2.62 to 3.39 Å away and 1 Se is now 2.00 Å away), and lies 0.9 Å off the site, and one O atom has moved 1.5 Å towards the defect's site. At a charge of +3, it has 1 O at 1.21 Å, where O had 1 Se at 1.73 Å and 2 Sm at 2.34 to 2.43 Å (of which 2 Sm are now 3.43 to 3.51 Å away and 1 Se is now 2.15 Å away), and lies 1.5 Å off the site, and one Se atom has moved 1.5 Å away from the defect's site.", "At a charge of +3, HSE06 leaves a force of 1.0 eV/Å, net of any in the perfect cell, on an atom, so that state might gain up to some tenths of an eV by relaxing.", "HSE06 often makes so wide a gap too narrow, by a few tenths of an eV or, in the widest, by over 2 eV, so levels may lie further from one edge or both than is given, and one just inside the true gap may be missed."], "on_the_method": {"known_error": "Only two deep acceptors' levels were checked, which were 0.06 and 0.13 eV deeper than measured."}}, "run_times": {"this_property": ["Our DFT code, r²SCAN single point (24 atoms, 24 k-points): 25 s on 4 vCPUs (Intel Xeon).", "Our DFT code, HSE06 single point with band energies (24 atoms, 3×3×3 k-mesh, bands at 3 k-points): 4.9 min on 16 vCPUs (Intel Xeon).", "Our DFT code, r²SCAN single point with band energies (24 atoms, 54 k-points, bands at 4 k-points): 47 s on 4 vCPUs (Intel Xeon).", "Our DFT code, r²SCAN DFPT Γ-point phonons, permittivity and Born charges with their ground state (24 atoms, 24 k-points, 32-point k-mesh for the field's response in a reduced basis): 9.6 min on 16 vCPUs (AMD EPYC).", "pydefect, finite-size charge corrections, 22 runs: 1 to 4 s each on 4 vCPUs (AMD EPYC), summing to 50 s.", "Its runs, timed or not, include those on the perfect crystal, and the semilocal search for the defect's structures."]}}